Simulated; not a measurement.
{"step": "HfCp2Cl2* + SiCl3* → HfCp2Cl* + SiCl4*", "abbreviations": {"Cp": "cyclopentadienyl, C5H5"}, "face": "HfSi(210)", "about": "Part of a network of reactions for the thermal atomic layer deposition of HfSi on itself. The slab was cut from the crystal at rev-vdW-DF2's lattice (a = 6.878, b = 3.778, c = 5.234 Å), and is 6.0 Å thick, with its lowest 42% of atoms held and Si outermost. In rev-vdW-DF2 it had the lowest surface energy of 39 endings of 9 low-index faces that aren't polar, each in its smallest cell, at chemical potentials midway between those of the film's equilibria with its two neighbouring solids. In rev-vdW-DF2's tests of this slab with Cl, CO and an adatom, a finer k-mesh than the energies' moved an energy of adsorption by up to 0.004 eV (0.2%), a wider cell (where the site was the same) by 0.009 eV (0.5%), and more held layers by 0.07 eV (4.1%), where the percentages are of those energies' mean size.", "method": "Plane-wave PAW DFT in our DFT code. rev-vdW-DF2 made the structures and vibrations, from starts that learned potentials proposed, and r²SCAN+rVV10, optB88-vdW and RPBE are single points on those structures. optB88-vdW is close kin to rev-vdW-DF2, so their agreement shows little, and RPBE has no dispersion, so it binds large fragments too weakly. A star marks what is adsorbed. Each fragment is alone in its cell on a clean face, where a film that grows is crowded and rough. Energies are electronic, with no zero-point energy unless they say so. The slab is Hf48Si48, with its lowest 40 atoms held, in a cell of 2.14 nm² by 27.5 Å, with a dipole correction. Its k-mesh is 2×2 shifted for structures and 2×2 shifted for energies, which are extrapolated from a Gaussian smearing of 0.2 eV. Each energy had a search for lower electronic states. rev-vdW-DF2's also tested for a magnet, and the other methods have spin only where it found one. Wavenumbers are with the slab held still, so by the reduced mass the stretch of a bond to one of its atoms is too low, by up to about half where that atom is much the lighter. Reactants and products are each at their lowest found, and apart, from runs that aren't among those timed here. For a metal complex that any cycle doses, a whole silane, H2, O2, O3 and N2O, that is only among the forms in which it lands from the gas. Atoms count as bonded within 1.22 times the sum of their covalent radii plus 0.1 Å, and hollows of different stacking aren't told apart.", "search": "The learned potential PET-MAD began 36 scans and 80 guesses with the bonds half made, and refined the lowest, which it also tried at 24 other places. Another learned potential climbed from 32 copies of the lowest tops. DFT tried 1 of the lowest paths, and a lower one may exist. Moves between sites and conformers are taken to be faster than the step. One calculator jumped between all these structures, which is the likely cause of any warning on its trajectory's energy.", "known_errors": ["Against 15 barriers of small molecules on Ru, Rh, Ir and NiAl, derived from measurements (three are those of functionals that match molecular beams, one of them RPBE), the mean absolute error was 0.41 eV (46% of the mean size) in rev-vdW-DF2, 0.50 (55%) in r²SCAN+rVV10, 0.35 (39%) in optB88-vdW and 0.16 (18%) in RPBE. On average rev-vdW-DF2 put the 7 from the gas 0.56 eV (77%) too low, the 5 splittings on the surface 0.29 eV (31%) too low and the 3 recombinations 0.28 eV (22%) too high. In rev-vdW-DF2, 29 differences between them of over 0.2 eV (0.87 on average) were 58% off, and 86% had the right sign. So rev-vdW-DF2 missed our pass mark (0.2 eV and 25%, with differences under 50% off and 85% right in sign). RPBE met it. Trends between faces are barely tested. No measured case had a halogen, a precursor or a large ligand, or was on Mo or a silicide.", "In all 26 whole reactions that were checked against tabulated enthalpies (of metal halides, carbonyls and RuO₄), all four methods put the way from the gaseous precursor to the film too far uphill, by a mean 1.6 to 1.9 eV a molecule (47% to 57% of the mean size). Their spread doesn't show this error, and how it's shared among the steps is unknown.", "A random 162 steps were searched again on PET-MAD alone, about three times as hard and from another seed. In rev-vdW-DF2 its top was over 0.1 eV lower (about 14% of a typical barrier) in 24, and that much higher in 11. Only 10 of the lower ones were converged saddles that lead to the products, and those were at most 0.5 eV lower.", "As a test of the program alone, VASP made r²SCAN+rVV10 single points on the same structures for 1099 steps of smaller fragments without spin. Its barriers differed from our DFT code's by a mean 0.004 eV (0.6% of their mean size), and by at most 0.03."], "outcome": "On the lowest proposed path DFT couldn't converge this step's saddle, so the barrier is only an estimate, which may be too high or too low. The top is no stationary point: DFT relaxed it with its reacting coordinates held where PET-MAD's path was highest, and with springs on any other bond within the adsorbate that was about to part. ", "reaction_energy_eV": {"rev-vdW-DF2": 2.27, "r²SCAN+rVV10": 2.25, "optB88-vdW": 2.39, "RPBE": 2.22, "range": "0.17 eV, 7% of their mean size (0.14 eV without RPBE)", "signs": "agree"}, "in_rev-vdW-DF2": {"apart": {"HfCp2Cl2*": "Hf to 1 Si; Cl to 1 Hf (×2)", "SiCl3*": "Si to 1 Hf; Cl to 1 Hf (×2)", "HfCp2Cl*": "Hf to 3 Hf and 2 Si; C to 1 Hf (×3); H to 1 Hf; Cl to 1 Hf", "SiCl4*": "Cl to 1 Hf"}, "at_the_top": {"bonds_to_the_slab_Å": {"Hf1–Si(s)": [2.76], "Hf1–Hf(s)": [3.68], "Cl22–Hf(s)": [2.57], "Cl23–Hf(s)": [2.51], "Si25–Hf(s)": [2.74], "Cl26–Hf(s)": [2.74, 2.9]}, "own_bonds_Å": {"Hf1–C2": 2.47, "Hf1–C4": 2.5, "C2–C4": 1.42, "Hf1–C6": 2.51, "C4–C6": 1.42, "Hf1–C8": 2.51, "C6–C8": 1.42, "Hf1–C10": 2.49, "C2–C10": 1.42, "C8–C10": 1.42, "Hf1–C12": 2.48, "Hf1–C14": 2.48, "C12–C14": 1.43, "Hf1–C16": 2.54, "C14–C16": 1.42, "Hf1–C18": 2.53, "C16–C18": 1.42, "Hf1–C20": 2.52, "C12–C20": 1.41, "C18–C20": 1.42, "Hf1–Cl22": 2.5, "Cl24–Si25": 2.11, "Si25–Cl26": 2.59, "Si25–Cl27": 2.11}, "bader_charge_e": -1.12, "bader_charges_e": {"Hf1": 1.91, "C2": -0.16, "C4": -0.14, "C6": -0.16, "C8": -0.14, "C10": -0.15, "C12": -0.14, "C14": -0.16, "C16": -0.12, "C18": -0.2, "C20": -0.15, "Cl22": -0.68, "Cl23": -0.68, "Cl24": -0.73, "Si25": 1.4, "Cl26": -0.66, "Cl27": -0.73}, "work_function_eV": {"clean": 4.4, "with_it": 4.15}, "d_band_centre_of_the_bonded_atoms_when_clean_eV": 1.39, "largest_move_of_a_slab_atom_Å": 0.26, "wavenumbers_cm-1": "88i 36 39 41 51 58 64 73 75 84 88 95 99 109 112 120 149 158 160 163 201 217 221 243 248 261 273 283 291 298 305 450 467 591 593 598 600 786 798 801 809 820 823 827 833 833 855 883 900 903 931 974 997 1002 1013 1037 1047 1054 1061 1124 1126 1228 1243 1356 1359 1362 1368 1418 1419 1420 1429 2941 3100 3122 3133 3139 3141 3151 3153 3156 3166"}}, "notes": ["SiCl4* is taken as it lands from the gas, with no full bond from its Si to the slab. A form with one may be much lower, and may be the one in which it lands on another face.", "Whatever has over nine atoms other than H is in a wider cell than the rest. Each energy is taken against its own cell's clean slab.", "Past the top further bonds part, to give HfCp2Cl* + SiCl3* + Cl*, so the path doesn't end at the equation's products, and any backward rate follows only from detailed balance. ", "In rev-vdW-DF2, r²SCAN+rVV10, optB88-vdW, RPBE the top lies below the reactants or the products, so the barrier is only the rise to the higher of those."], "run_times": ["a search for a fragment's poses with the learned potential PET-MAD (119 atoms): 1,873 s on 16 vCPUs (AMD EPYC).", "a search for a step's saddles with the learned potential PET-MAD (123 atoms): 3,889 s on 16 vCPUs (AMD EPYC).", "rev-vdW-DF2 search for a saddle and its ends in our DFT code, with the learned potential PET-MAD choosing the steps (123 atoms): 16,457 s on 16 vCPUs (AMD EPYC).", "rev-vdW-DF2 relaxation of a slab in our DFT code (96 atoms): 89 s on 16 vCPUs (AMD EPYC).", "rev-vdW-DF2 single point on a slab in our DFT code, with a search for lower electronic states, 3 runs (96 to 123 atoms): 72 to 690 s each on 16 vCPUs (AMD EPYC, Intel Xeon).", "r²SCAN+rVV10 single point on a slab in our DFT code, with a search for lower electronic states, 2 runs (96 to 123 atoms): 245 to 357 s each on 16 vCPUs (AMD EPYC, Intel Xeon).", "optB88-vdW single point on a slab in our DFT code, with a search for lower electronic states, 2 runs (96 to 123 atoms): 98 to 99 s each on 16 vCPUs (AMD EPYC).", "RPBE single point on a slab in our DFT code, with a search for lower electronic states, 2 runs (96 to 123 atoms): 82 to 137 s each on 16 vCPUs (AMD EPYC, Intel Xeon).", "searches for saddles and their ends with a learned potential, and not DFT (123 atoms): 48 s on one shared H100.", "rev-vdW-DF2 force constants of an adsorbate by finite differences in our DFT code, 5 runs (123 atoms): 1,337 to 3,911 s each on 16 vCPUs (AMD EPYC, Intel Xeon)."]}